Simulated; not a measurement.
{"formula": "Y2BiWO8", "space_group": "Cmmm", "property": "electric field gradients and quadrupole couplings", "method": {"name": "r²SCAN", "program": "dft", "known_error": "In our tests on 74 crystals, 83 quadrupole couplings of various elements lay typically 10% from the measured ones, and within 25% four times in five, though small ones can be far off."}, "notes": ["The gradients are for atoms at rest. Vzz is the tensor's principal value of largest size. A coupling is the size of eQVzz/h, for the isotope's tabulated quadrupole moment Q (Stone, IAEA, INDC(NDS)-0833, 2021, and for Bi arXiv:2503.19488). A site's number counts its element's sites in the structure's order. The gradients are calculated with harder PAW data than usual, which can change the gradients at elements other than Bi by about a tenth.", "Spin–orbit coupling is left out, which can move the gradients at and beside Bi and W. In our tests it moved some heavy elements' by next to nothing, and Bi's in Bi₂Se₃ by over half."], "caution": "Some of these results are doubtful; see the notes after them.", "values": {"sites": {"Y": {"Vzz_1e21_V_per_m2": -4.86, "asymmetry": 0.35}, "Bi": {"Vzz_1e21_V_per_m2": -46.7, "asymmetry": 0.39, "Vzz_axis": "along a (towards a neighbouring O)", "isotope": "209Bi", "quadrupole_coupling_size_MHz": 477, "highest_NQR_line_MHz": 78.5}, "W": {"Vzz_1e21_V_per_m2": 19.9, "asymmetry": 0.42}, "O1": {"Vzz_1e21_V_per_m2": 9.57, "asymmetry": 0.22, "isotope": "17O", "quadrupole_coupling_size_MHz": 5.92, "highest_NQR_line_MHz": 1.76}, "O2": {"Vzz_1e21_V_per_m2": 1.82, "asymmetry": 0.01, "isotope": "17O", "quadrupole_coupling_size_MHz": 1.12, "highest_NQR_line_MHz": 0.337}, "O3": {"Vzz_1e21_V_per_m2": 6.86, "asymmetry": 0.62, "isotope": "17O", "quadrupole_coupling_size_MHz": 4.25, "highest_NQR_line_MHz": 1.2}}}, "structure": {"cell": {"a": 6.952, "b": 7.158, "c": 6.751}, "sites": [["Y", "4k", 0, 0, 0.2575], ["Bi", "2b", 0.5, 0, 0], ["W", "2c", 0.5, 0, 0.5], ["O", "4g", 0.1944, 0, 0], ["O", "4h", 0.2252, 0, 0.5], ["O", "8n", 0, 0.3185, 0.2854]], "relaxed_in": "r²SCAN", "starting_structure": "a calculated one from the Alexandria database"}, "ground_state": {"method": "r²SCAN", "program": "dft", "energy_above_hull_meV_per_atom": 131, "magnetic_order": "none"}, "notes_on_the_results": {"notes": ["By Löwdin's projections, Bi's p orbital along the axis of Vzz holds 0.54 electrons, and the two across it 0.51 each on average. These counts move charge from anions to cations, so they compare only between sites with like neighbours, and to about 0.03 electron. In our tests an imbalance of under 0.2 electron followed the gradient poorly.", "At Y, W, O1, O2 and O3, a coarser mesh of k-points may change the gradient by up to a quarter, or by 0.04 × 10²¹ V/m² where it is small.", "The remaining notes are on the crystal's structure and ground state.", "The ground state's Fermi level lies about 0.9 eV below a gap of about 1.2 eV, with 1 hole between them for every 12 atoms."]}, "run_times": {"this_property": ["r²SCAN single point with electric field gradients (12 atoms, 1,134 k-points, 800 eV cutoff): 32 s on 16 vCPUs (AMD EPYC).", "r²SCAN single point with electric field gradients (12 atoms, 500 k-points, 800 eV cutoff): 68 s on 4 vCPUs (AMD EPYC).", "r²SCAN single point (12 atoms, 500 k-points): 24 s on 4 vCPUs (AMD EPYC).", "Together these used 15 vCPU-minutes."]}}